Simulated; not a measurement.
{"formula": "LaGdZn2As2O2", "space_group": "P4mm", "property": "Mössbauer parameters", "of": {"nucleus": "155Gd"}, "method": {"name": "r²SCAN", "program": "dft", "known_error": "In our tests its isomer shifts missed 17 measured ones by 0.02 mm/s on average, of a range of 0.7."}, "notes": ["The parameters are for atoms at rest. Velocities are for the γ ray of 86.5 keV. The coupling is eQVzz, for the ground level's tabulated quadrupole moment Q of +1270 mb (Stone, IAEA, INDC(NDS)-0833, 2021).", "The isomer shift is against a source in SmPd₃, from the density at the nucleus by a straight line that is fitted to the measured shifts of 17 sites. Thirteen of those sites are in closely related silicides, and none is in an oxide. In our tests on three metals, Vzz was 0.4 to 1.6 times the measured one.", "Spin–orbit coupling is left out, which can move the gradients at and beside Gd. In our tests it moved some heavy elements' by next to nothing, and Bi's in Bi₂Se₃ by over half.", "The gradients are those of the magnetic state, whose order, uneven filling of the orbitals or slight distortion can give a site a gradient or an asymmetry that the structure's symmetry forbids.", "The remaining notes are on the crystal's structure and ground state.", "r²SCAN can choose the wrong magnetic order, or give one to a crystal that really has none."], "structure": {"cell": {"a": 4.029, "c": 9.021}, "sites": [["La", "1a", 0, 0, 0], ["Gd", "1b", 0.5, 0.5, 0.2599], ["Zn", "2c", 0.5, 0, 0.6297], ["As", "1a", 0, 0, 0.457], ["As", "1b", 0.5, 0.5, 0.8033], ["O", "2c", 0.5, 0, 0.1397]], "relaxed_in": "r²SCAN", "starting_structure": "a calculated one from the Open Quantum Materials Database"}, "values": {"sites": {"Gd": {"isomer_shift_mm_per_s": 0.55, "quadrupole_coupling_mm_per_s": 8.2, "Vzz_1e21_V_per_m2": 18.6, "asymmetry": 0, "Vzz_axis": "along c"}}}, "ground_state": {"method": "r²SCAN", "program": "dft", "energy_above_hull_meV_per_atom": 6, "magnetic_order": "antiferromagnetic"}, "notes_on_the_results": {"notes": ["No hyperfine field is given, since in our tests at Eu and Gd its contact part was 3 to 8 times the whole measured field.", "The remaining notes are on the crystal's structure and ground state.", "At its size, the gap in r²SCAN is typically 20 to 40% too narrow, by our tests, and can be under half the real one."]}, "run_times": {"this_property": ["r²SCAN single point with electric field gradients (16 atoms, 128 k-points, spin-polarised): 3.2 min on 4 vCPUs (Intel Xeon)."]}}